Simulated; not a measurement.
{"formula": "Hf2WGa2", "space_group": "P4/mbm", "property": "electric field gradients and quadrupole couplings", "method": {"name": "r²SCAN", "program": "dft", "known_error": "In our tests on 74 crystals, 83 quadrupole couplings of various elements lay typically 10% from the measured ones, and within 25% four times in five, though small ones can be far off."}, "notes": ["The gradients are for atoms at rest. Vzz is the tensor's principal value of largest size. A coupling is the size of eQVzz/h, for the isotope's tabulated quadrupole moment Q (Stone, IAEA, INDC(NDS)-0833, 2021).", "Spin–orbit coupling is left out, which can move the gradients at and beside Hf and W. In our tests it moved some heavy elements' by next to nothing, and Bi's in Bi₂Se₃ by over half.", "We haven't compared a gradient at W with measurement, so the known error doesn't cover it."], "caution": "Some of these results are doubtful; see the notes after them.", "structure": {"cell": {"a": 6.9, "c": 3.663}, "sites": [["Hf", "4g", 0.1785, 0.6785, 0], ["W", "2b", 0, 0, 0.5], ["Ga", "4h", 0.3739, 0.8739, 0.5]], "relaxed_in": "r²SCAN", "starting_structure": "a calculated one from the Alexandria database"}, "values": {"sites": {"Hf": {"Vzz_1e21_V_per_m2": -5.85, "asymmetry": 0.27, "isotope": "177Hf", "quadrupole_coupling_size_MHz": 477, "highest_NQR_line_MHz": 101}, "W": {"Vzz_1e21_V_per_m2": 18.5, "asymmetry": 0.0}, "Ga": {"Vzz_1e21_V_per_m2": -3.92, "asymmetry": 0.62, "Vzz_axis": "at right angles to c", "isotope": "69Ga", "quadrupole_coupling_size_MHz": 16.2, "highest_NQR_line_MHz": 8.61}}}, "ground_state": {"method": "r²SCAN", "program": "dft", "energy_above_hull_meV_per_atom": 84, "magnetic_order": "none"}, "notes_on_the_results": {"notes": ["By Löwdin's projections, Ga's p orbital along the axis of Vzz holds 0.94 electrons, and the two across it 0.84 each on average. These counts move charge from anions to cations, so they compare only between sites with like neighbours, and to about 0.03 electron. In our tests an imbalance of under 0.2 electron followed the gradient poorly.", "At Hf and W, a coarser mesh of k-points may change the gradient by up to a quarter, or by 0.04 × 10²¹ V/m² where it is small."]}, "run_times": {"this_property": ["r²SCAN single point with electric field gradients (10 atoms, 2,160 k-points): 30 s on 16 vCPUs (Intel Xeon).", "r²SCAN single point with electric field gradients (10 atoms, 1,078 k-points): 58 s on 4 vCPUs (Intel Xeon).", "r²SCAN single point (10 atoms, 504 k-points): 45 s on 4 vCPUs (Intel Xeon).", "Together these used 15 vCPU-minutes."]}}